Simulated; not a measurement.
{"series": "Selective deposition: a layer of each inhibitor on amorphous MoO₃ with 4.1 OH per nm² (a model of molybdenum's native oxide)", "what_changes": "the inhibitor", "about": "These values are gathered from the members' own records, and the series may have further members that aren't given here. A pair of members is compared in the methods that have both. The methods disagree on it if two put it in opposite orders, each by more than any stated margin, and it's otherwise too close to tell if one is within that margin. Signs are counted likewise. A percentage is null where the mean size is within the margin. Agreement between methods doesn't show that they're right.", "quantities": [{"quantity": "the energy of adding the first molecule, in eV", "methods_and_checks": ["Plane-wave PAW DFT on slabs in the DFT code, with no zero-point terms. Learned potentials proposed the packings, r²SCAN+rVV10 relaxed them, and any other method is a single point on those. Each energy is that of its own equation, and the full layer is by our own criterion. A lower packing may exist. This method's transition states missed our check against measurements: r²SCAN+rVV10 put 18 of 19, mostly of small molecules on silicon and metals, lower against the gas than experiments do, and was off by 0.38 eV on average (76% of their mean size, or 3.7 decades in a rate at 250 °C), and rev-vdW-DF2 by 0.30 eV (59%). A second check judged r²SCAN+rVV10's mean errors by pass marks that we fixed beforehand. Its measurements are mostly of small molecules, and its desorptions mostly of weakly bound ones, near 200 K. The 55 free-energy barriers to desorption from metals were 22% off, mostly too high, which passes, but is no better than guessing one value for all (rev-vdW-DF2 was 30% off, mostly too low, and misses). Without Au and Ag r²SCAN+rVV10's error is 32%, which would miss. The 31 on bare oxides and graphite were 18% off, which passes (rev-vdW-DF2 was 29% off, and misses). The 20 prefactors of desorption were 1.5 decades off, mostly too high, which only just passes, but is no better than guessing one value for all. The 16 free-energy barriers to a first reaction on metals were 26% off, mostly too low, which misses (rev-vdW-DF2 was 26% off, mostly too low, and misses). The 14 free-energy barriers to a layer's decomposition on metals were 51% off, mostly too high, which misses, and is no better than guessing one value for all (rev-vdW-DF2 was 50% off, and misses). The worst was four times too high, in a perfect layer that left its fragments no free site, and 3 more layers gave no value. The 10 chances that a precursor reacts at a collision were 4.2 decades off, too high in 8, which misses, and is no better than guessing one value for all (rev-vdW-DF2 was 4.0 decades off, too high in 8, and misses). About half of those references are our estimates from the dose that saturates a face, whereas the calculation is for its best site. The 12 chances that H₂ or CH₄ reacts at a collision with a metal were 1.6 decades off, too high in 12, which passes (rev-vdW-DF2 was 1.0 decades off, too high in 10, and passes). The 43 full layers' densities were 27% off, which misses. On metals the outcome was right for 42 of 43 molecules that react on heating, and 18 of 27 that leave whole, which misses. Another 5 of its slowest cases hadn't ended. No rate was checked for a precursor of Mo, Ru or Hf, on a native oxide, or for any precursor on a layer. These are calculated steps on ideal slabs, and no forecast of whether or where a film grows, even where the methods agree. A rule that we built on such steps called 22 of 50 published cases of selective deposition rightly (44%), where always saying “no selectivity” gets 25."], "members": [{"member": "AcOH [acetic acid]", "note": "AcOH + OH* → C₂H₃O₂* + H₂O, up to 4.1 per nm². Its own record lists a doubt.", "r²SCAN+rVV10": -0.12, "rev-vdW-DF2": -0.09, "optB88-vdW": -0.16, "HSE06-D3(BJ)": -0.12, "ωB97M-V": -0.06}, {"member": "BuPO₃H₂ [butylphosphonic acid]", "note": "BuPO₃H₂ + OH* → PC₄H₁₀O₃* + H₂O, up to 3.4 per nm². Its own record lists a doubt.", "r²SCAN+rVV10": -0.97, "rev-vdW-DF2": -0.87, "optB88-vdW": -1.01, "HSE06-D3(BJ)": -1.05, "ωB97M-V": -0.83}, {"member": "BuSH [butanethiol]", "note": "BuSH + OH* → C₄H₉S* + H₂O, up to 4.1 per nm². Its own record lists a doubt.", "r²SCAN+rVV10": -0.06, "rev-vdW-DF2": -0.07, "optB88-vdW": -0.16, "HSE06-D3(BJ)": -0.28}, {"member": "EtOH [ethanol]", "note": "EtOH + OH* → C₂H₅O* + H₂O, up to 3.4 per nm². Its own record lists a doubt.", "r²SCAN+rVV10": -0.36, "rev-vdW-DF2": -0.35, "optB88-vdW": -0.41, "HSE06-D3(BJ)": -0.39, "ωB97M-V": -0.34}, {"member": "Si(nPr)(OMe)₃ [trimethoxy(propyl)silane]", "note": "Si(nPr)(OMe)₃ → SiC₅H₁₃O₂* + CH₃O*, up to 1.4 per nm². Its own record lists a doubt.", "r²SCAN+rVV10": -1.06, "rev-vdW-DF2": -0.92, "optB88-vdW": -1.27, "HSE06-D3(BJ)": -1.04, "ωB97M-V": -0.96}, {"member": "SiMe₂(NMe₂)₂ [bis(dimethylamino)dimethylsilane]", "note": "SiMe₂(NMe₂)₂ + H* → SiC₄H₁₂N* + C₂H₇N, up to 2.0 per nm². Its own record lists a doubt.", "r²SCAN+rVV10": -1.38, "rev-vdW-DF2": -1.3, "optB88-vdW": -1.52, "HSE06-D3(BJ)": -1.3}, {"member": "SiMe₃(NMe₂) [(dimethylamino)trimethylsilane]", "note": "SiMe₃(NMe₂) + H* → SiC₃H₉* + C₂H₇N, up to 2.7 per nm². Its own record lists a doubt.", "r²SCAN+rVV10": -1.19, "rev-vdW-DF2": -1.15, "optB88-vdW": -1.31, "HSE06-D3(BJ)": -1.13, "ωB97M-V": -1.03}, {"member": "aniline", "note": "aniline + OH* → C₆H₆N* + H₂O, up to 2.7 per nm². Its own record lists a doubt.", "r²SCAN+rVV10": -0.11, "rev-vdW-DF2": -0.1, "optB88-vdW": -0.19, "HSE06-D3(BJ)": -0.26}, {"member": "butanal", "note": "butanal → C₄H₈O*, up to 4.8 per nm². Its own record lists a doubt.", "r²SCAN+rVV10": -0.75, "rev-vdW-DF2": -0.57, "optB88-vdW": -0.66, "HSE06-D3(BJ)": -0.75, "ωB97M-V": -0.7}, {"member": "hexyne [3-hexyne]", "note": "hexyne + H* → C₆H₁₁*, up to 2.7 per nm². Its own record lists a doubt.", "r²SCAN+rVV10": -1.92, "rev-vdW-DF2": -1.86, "optB88-vdW": -2.07, "HSE06-D3(BJ)": -1.84}, {"member": "pyridine", "note": "pyridine → C₅H₄N* + H*, up to 2.0 per nm². Its own record lists a doubt.", "r²SCAN+rVV10": -1.85, "rev-vdW-DF2": -1.65, "optB88-vdW": -1.77, "HSE06-D3(BJ)": -2.21}], "agreement": {"margin": 0.03, "all methods": {"on_each_member's_sign": {"agree": 11, "disagree": 0}, "on_each_pair's_order": {"agree": 50, "disagree": 2, "too_close_to_tell": 3}}, "rev-vdW-DF2 against r²SCAN+rVV10": {"on_each_member's_sign": {"agree": 11, "disagree": 0}, "on_each_pair's_order": {"agree": 52, "disagree": 0, "too_close_to_tell": 3}, "mean_difference": 0.0764, "mean_absolute_difference_as_percent_of_the_mean_size": 8.8, "mean_absolute_difference_in_changes_between_members_as_percent_of_their_mean_size": 10.4}, "optB88-vdW against r²SCAN+rVV10": {"on_each_member's_sign": {"agree": 11, "disagree": 0}, "on_each_pair's_order": {"agree": 52, "disagree": 0, "too_close_to_tell": 3}, "mean_difference": -0.0691, "mean_absolute_difference_as_percent_of_the_mean_size": 11.3, "mean_absolute_difference_in_changes_between_members_as_percent_of_their_mean_size": 13.3}, "HSE06-D3(BJ) against r²SCAN+rVV10": {"on_each_member's_sign": {"agree": 11, "disagree": 0}, "on_each_pair's_order": {"agree": 50, "disagree": 2, "too_close_to_tell": 3}, "mean_difference": -0.0545, "mean_absolute_difference_as_percent_of_the_mean_size": 11.1, "mean_absolute_difference_in_changes_between_members_as_percent_of_their_mean_size": 19.4}, "ωB97M-V against r²SCAN+rVV10": {"on_each_member's_sign": {"agree": 6, "disagree": 0}, "on_each_pair's_order": {"agree": 15, "disagree": 0}, "mean_difference": 0.0883, "mean_absolute_difference_as_percent_of_the_mean_size": 11.9, "mean_absolute_difference_in_changes_between_members_as_percent_of_their_mean_size": 13.2}}}, {"quantity": "the mean energy of adding a molecule, up to the full layer, in eV", "methods_and_checks": ["Plane-wave PAW DFT on slabs in the DFT code, with no zero-point terms. Learned potentials proposed the packings, r²SCAN+rVV10 relaxed them, and any other method is a single point on those. Each energy is that of its own equation, and the full layer is by our own criterion. A lower packing may exist. This method's transition states missed our check against measurements: r²SCAN+rVV10 put 18 of 19, mostly of small molecules on silicon and metals, lower against the gas than experiments do, and was off by 0.38 eV on average (76% of their mean size, or 3.7 decades in a rate at 250 °C), and rev-vdW-DF2 by 0.30 eV (59%). A second check judged r²SCAN+rVV10's mean errors by pass marks that we fixed beforehand. Its measurements are mostly of small molecules, and its desorptions mostly of weakly bound ones, near 200 K. The 55 free-energy barriers to desorption from metals were 22% off, mostly too high, which passes, but is no better than guessing one value for all (rev-vdW-DF2 was 30% off, mostly too low, and misses). Without Au and Ag r²SCAN+rVV10's error is 32%, which would miss. The 31 on bare oxides and graphite were 18% off, which passes (rev-vdW-DF2 was 29% off, and misses). The 20 prefactors of desorption were 1.5 decades off, mostly too high, which only just passes, but is no better than guessing one value for all. The 16 free-energy barriers to a first reaction on metals were 26% off, mostly too low, which misses (rev-vdW-DF2 was 26% off, mostly too low, and misses). The 14 free-energy barriers to a layer's decomposition on metals were 51% off, mostly too high, which misses, and is no better than guessing one value for all (rev-vdW-DF2 was 50% off, and misses). The worst was four times too high, in a perfect layer that left its fragments no free site, and 3 more layers gave no value. The 10 chances that a precursor reacts at a collision were 4.2 decades off, too high in 8, which misses, and is no better than guessing one value for all (rev-vdW-DF2 was 4.0 decades off, too high in 8, and misses). About half of those references are our estimates from the dose that saturates a face, whereas the calculation is for its best site. The 12 chances that H₂ or CH₄ reacts at a collision with a metal were 1.6 decades off, too high in 12, which passes (rev-vdW-DF2 was 1.0 decades off, too high in 10, and passes). The 43 full layers' densities were 27% off, which misses. On metals the outcome was right for 42 of 43 molecules that react on heating, and 18 of 27 that leave whole, which misses. Another 5 of its slowest cases hadn't ended. No rate was checked for a precursor of Mo, Ru or Hf, on a native oxide, or for any precursor on a layer. These are calculated steps on ideal slabs, and no forecast of whether or where a film grows, even where the methods agree. A rule that we built on such steps called 22 of 50 published cases of selective deposition rightly (44%), where always saying “no selectivity” gets 25."], "members": [{"member": "AcOH [acetic acid]", "note": "AcOH + OH* → C₂H₃O₂* + H₂O, up to 4.1 per nm². Its own record lists a doubt.", "r²SCAN+rVV10": 0.13, "rev-vdW-DF2": 0.2, "optB88-vdW": 0.09, "HSE06-D3(BJ)": 0.26, "ωB97M-V": 0.15}, {"member": "BuPO₃H₂ [butylphosphonic acid]", "note": "BuPO₃H₂ + OH* → PC₄H₁₀O₃* + H₂O, up to 3.4 per nm². Its own record lists a doubt.", "r²SCAN+rVV10": -0.8, "rev-vdW-DF2": -0.69, "optB88-vdW": -0.93, "HSE06-D3(BJ)": -0.81, "ωB97M-V": -0.81}, {"member": "BuSH [butanethiol]", "note": "BuSH + OH* → C₄H₉S* + H₂O, up to 4.1 per nm². Its own record lists a doubt.", "r²SCAN+rVV10": -0.12, "rev-vdW-DF2": -0.15, "optB88-vdW": -0.29, "HSE06-D3(BJ)": -0.32}, {"member": "EtOH [ethanol]", "note": "EtOH + OH* → C₂H₅O* + H₂O, up to 3.4 per nm². Its own record lists a doubt.", "r²SCAN+rVV10": -0.1, "rev-vdW-DF2": -0.13, "optB88-vdW": -0.21, "HSE06-D3(BJ)": -0.08, "ωB97M-V": -0.09}, {"member": "Si(nPr)(OMe)₃ [trimethoxy(propyl)silane]", "note": "Si(nPr)(OMe)₃ → SiC₅H₁₃O₂* + CH₃O*, up to 1.4 per nm². Its own record lists a doubt.", "r²SCAN+rVV10": -1.12, "rev-vdW-DF2": -0.97, "optB88-vdW": -1.33, "HSE06-D3(BJ)": -1.02, "ωB97M-V": -1.09}, {"member": "SiMe₂(NMe₂)₂ [bis(dimethylamino)dimethylsilane]", "note": "SiMe₂(NMe₂)₂ + H* → SiC₄H₁₂N* + C₂H₇N, up to 2.0 per nm². Its own record lists a doubt.", "r²SCAN+rVV10": -1.16, "rev-vdW-DF2": -1.1, "optB88-vdW": -1.3, "HSE06-D3(BJ)": -1.17}, {"member": "SiMe₃(NMe₂) [(dimethylamino)trimethylsilane]", "note": "SiMe₃(NMe₂) + H* → SiC₃H₉* + C₂H₇N, up to 2.7 per nm². Its own record lists a doubt.", "r²SCAN+rVV10": -0.91, "rev-vdW-DF2": -0.84, "optB88-vdW": -1.03, "HSE06-D3(BJ)": -0.92, "ωB97M-V": -0.85}, {"member": "aniline", "note": "aniline + OH* → C₆H₆N* + H₂O, up to 2.7 per nm². Its own record lists a doubt.", "r²SCAN+rVV10": 0.06, "rev-vdW-DF2": 0.04, "optB88-vdW": -0.1, "HSE06-D3(BJ)": -0.07}, {"member": "butanal", "note": "butanal → C₄H₈O*, up to 4.8 per nm². Its own record lists a doubt.", "r²SCAN+rVV10": -0.66, "rev-vdW-DF2": -0.52, "optB88-vdW": -0.67, "HSE06-D3(BJ)": -0.55, "ωB97M-V": -0.56}, {"member": "hexyne [3-hexyne]", "note": "hexyne + H* → C₆H₁₁*, up to 2.7 per nm². Its own record lists a doubt.", "r²SCAN+rVV10": -1.73, "rev-vdW-DF2": -1.65, "optB88-vdW": -1.85, "HSE06-D3(BJ)": -1.73}, {"member": "pyridine", "note": "pyridine → C₅H₄N* + H*, up to 2.0 per nm². Its own record lists a doubt.", "r²SCAN+rVV10": -1.36, "rev-vdW-DF2": -1.01, "optB88-vdW": -1.17, "HSE06-D3(BJ)": -1.77}], "agreement": {"margin": 0.03, "all methods": {"on_each_member's_sign": {"agree": 10, "disagree": 1}, "on_each_pair's_order": {"agree": 49, "disagree": 3, "too_close_to_tell": 3}}, "rev-vdW-DF2 against r²SCAN+rVV10": {"on_each_member's_sign": {"agree": 11, "disagree": 0}, "on_each_pair's_order": {"agree": 53, "disagree": 1, "too_close_to_tell": 1}, "mean_difference": 0.0864, "mean_absolute_difference_as_percent_of_the_mean_size": 13.6, "mean_absolute_difference_in_changes_between_members_as_percent_of_their_mean_size": 15.7}, "optB88-vdW against r²SCAN+rVV10": {"on_each_member's_sign": {"agree": 10, "disagree": 1}, "on_each_pair's_order": {"agree": 51, "disagree": 2, "too_close_to_tell": 2}, "mean_difference": -0.0927, "mean_absolute_difference_as_percent_of_the_mean_size": 17.2, "mean_absolute_difference_in_changes_between_members_as_percent_of_their_mean_size": 15.0}, "HSE06-D3(BJ) against r²SCAN+rVV10": {"on_each_member's_sign": {"agree": 10, "disagree": 1}, "on_each_pair's_order": {"agree": 52, "disagree": 1, "too_close_to_tell": 2}, "mean_difference": -0.0373, "mean_absolute_difference_as_percent_of_the_mean_size": 13.9, "mean_absolute_difference_in_changes_between_members_as_percent_of_their_mean_size": 23.0}, "ωB97M-V against r²SCAN+rVV10": {"on_each_member's_sign": {"agree": 6, "disagree": 0}, "on_each_pair's_order": {"agree": 15, "disagree": 0}, "mean_difference": 0.035, "mean_absolute_difference_as_percent_of_the_mean_size": 6.2, "mean_absolute_difference_in_changes_between_members_as_percent_of_their_mean_size": 8.0}}}]}